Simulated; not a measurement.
{"material": "A free film of rock salt (Fm-3m) MgO with (100) faces, 8 layers of cations thick, at -2% biaxial strain, bare", "series": ["A free film of rock salt (Fm-3m) MgO with (100) faces, 8 layers of cations thick, bare. What changes is the strain."], "method": "Plane-wave PAW DFT in VASP 6.6.1, with static nuclei and a 600 eV cutoff, on a neutral periodic film of Mg8O8 with 14 Å of vacuum and a dipole correction. It was cut from the crystal's r²SCAN+rVV10 structure (indexed on a cell of 4.187, 4.187 and 4.187 Å at 90.0°, 90.0° and 90.0°), with a face of 2.901 × 2.901 Å at 90.0°. Energies are on a 3×5 k-mesh that is shifted off Γ. Levels are on a 6×6 one with Γ, which can miss a band's edge, and so are HSE06's energies, as differences from r²SCAN+rVV10's. One-shot HSE06 is HSE06's energy and levels on r²SCAN+rVV10's orbitals, without self-consistency. There is no vibrational energy, substrate or electrode. The learned potential PET-MAD, with an electrostatic term of ours, relaxed 114 arrangements of a face on 1 cut between the layers of cations, with the inside held, and then 10 whole films. With its steps, r²SCAN+rVV10 relaxed 1 structure. No larger cell was searched, and no other phase unless the film fell into it. Every atom was free, with no symmetry. The other functionals' values are single points on that structure and on its crystal's. By our own marks, a film keeps its phase if at most a twentieth of its middle layers' bonds break, as few are new, and as vectors they lie within 0.35 Å of the crystal's on average. A bond that moves by over 1.2 Å counts as broken.", "known_errors": ["r²SCAN+rVV10's bare surface energies, as means over Wulff shapes, against 17 measured on oxides, nearly all by calorimetry on powders: 28% off on average (our mark is 25%), and 7 are too large in size; the changes between them are 79% off (mark 50%), and 37 of 49 go the right way. This missed our marks. The measurements disagree too: monoclinic ZrO2 has 3.45 J/m² by its heat of solution (Radha et al., 2009), and 1.93 by that of adsorbing water (Drazin and Castro, 2015).", "r²SCAN+rVV10's shifts of the outer atoms, against 18 from diffraction on TiO2, Al2O3, MgO and ZnO: 64% off on average (our mark is 40%), and 12 are too large in size; 16 of 18 have the right sign. This missed our marks.", "The crystals' ionisation energies in HSE06, one-shot or self-consistent, against 9 from photoemission on oxides and GaN: 7% off on average (our mark is 10%), and 3 are too large in size; the changes between them are 71% off (mark 50%), and 24 of 27 go the right way. This missed our marks.", "A search with twice the effort, from another seed, found a lower form, by over 0.02 J/m², in 0 of 40 bare films that keep their phase. The largest gain was 0.00 J/m², or 0% of their mean surface energy.", "The records give the forms so found, but a film with no such start may have missed as much.", "In PBEsol, Quantum ESPRESSO's energies for each area differ from VASP's by 1.1% on average, in 82 of our bare films.", "On average over the 12 of our bare MgO films that had both, one-shot HSE06 differs from self-consistent HSE06 by 0.3% in the energy for each area, +0.18 eV (+3.1%) in the ionisation energy and +0.05 eV (+1.3%) in the gap."], "thickness_at_the_crystal's_density_nm": 1.7, "r²SCAN+rVV10_phase": "Of the 36 bonds that its middle has as cut, it has broken 0, and it has made 0 new. As vectors they lie 0.00 Å from the crystal's. The coordination there is 6.0. So it keeps its phase.", "energies": {"about": "The film's energy over that of its crystal under the same strain, for the area of its two faces, so it's their mean.", "surface_energy_J_per_m2": {"r²SCAN+rVV10": 1.194, "r²SCAN": 0.999, "PBEsol": 0.906, "LDA": 1.101, "one-shot HSE06": 0.877, "HSE06": 0.874, "spread_as_percent_of_the_main_value": 27}, "the_compound's_usual_phase": "rock salt (Fm-3m)", "the_film's_energy_over_that_phase's_crystal_meV_per_cation": {"r²SCAN+rVV10": 175.1, "r²SCAN": 152.8, "PBEsol": 146.0, "LDA": 151.7, "one-shot HSE06": 138.2, "HSE06": 137.7}, "its_own_crystal's_part_of_that_meV_per_cation": {"r²SCAN+rVV10": 18.3, "r²SCAN": 21.5, "PBEsol": 27.0, "LDA": 7.2, "one-shot HSE06": 23.0, "HSE06": 22.9}}, "r²SCAN+rVV10_stress": {"about": "The film's stress beyond its crystal's, as the mean of its two faces. It's positive where a face would shrink, and x is along the cell's first axis.", "surface_stress_N_per_m": {"xx": 3.36, "yy": 3.37, "xy": 0.0}, "the_crystal's_own_GPa": {"xx": -8.38, "yy": -8.38, "xy": 0.0}}, "levels_eV": {"the_top's_vacuum_over_the_bottom's": {"r²SCAN+rVV10": 0.0, "r²SCAN": 0.0, "PBEsol": 0.0, "LDA": 0.0, "HSE06": 0.0}, "about_the_edges": "Against the vacuum beside each face. The film's own edges are its last filled and first empty levels, wherever in the film they lie. The crystal's edges are those of the bulk, placed by the mean potential at the middle layers' cations, so they leave out surface states and confinement.", "the_film's_own_edges": {"r²SCAN+rVV10": {"top": {"ionisation_energy": 5.46, "electron_affinity": 1.11}, "bottom": {"ionisation_energy": 5.46, "electron_affinity": 1.11}, "gap": 4.35}, "one-shot HSE06": {"top": {"ionisation_energy": 6.26, "electron_affinity": 1.07}, "bottom": {"ionisation_energy": 6.26, "electron_affinity": 1.06}, "gap": 5.19}, "HSE06": {"top": {"ionisation_energy": 6.1, "electron_affinity": 0.99}, "bottom": {"ionisation_energy": 6.1, "electron_affinity": 0.99}, "gap": 5.11}}, "the_crystal's_edges": {"r²SCAN+rVV10": {"top": {"ionisation_energy": 5.4, "electron_affinity": -0.6}, "bottom": {"ionisation_energy": 5.4, "electron_affinity": -0.6}, "gap": 6.0}, "one-shot HSE06": {"top": {"ionisation_energy": 6.17, "electron_affinity": -0.68}, "bottom": {"ionisation_energy": 6.17, "electron_affinity": -0.68}, "gap": 6.85}, "HSE06": {"top": {"ionisation_energy": 6.0, "electron_affinity": -0.88}, "bottom": {"ionisation_energy": 6.0, "electron_affinity": -0.88}, "gap": 6.88}}}, "r²SCAN+rVV10_structure": {"about": "Coordinations are Hoppe's effective ones, with their weighted bond lengths. An anion's charge is Bader's, with its hydrogens'. A face's anions are those down to 1.2 Å under its outer layer of cations.", "space_group_within_0.05_A": "P4/nmm", "its_cut_leaves_two_like_faces": true, "the_crystal": {"coordination": 6.0, "bond_A": 2.071, "bader_charge_e": 1.66, "anions": ["1 O on 6 cations at 2.07 Å, -1.66 e"]}, "layers_of_cations_from_the_top": {"coordination": [5.0, 5.9, 6.0, 6.0, 6.0, 6.0, 5.9, 5.0], "bond_A": [2.061, 2.074, 2.071, 2.071, 2.071, 2.071, 2.074, 2.061], "bader_charge_e": [1.67, 1.66, 1.66, 1.66, 1.66, 1.66, 1.66, 1.67]}, "spacings_between_them_A": [2.099, 2.123, 2.116, 2.119, 2.116, 2.123, 2.099], "their_changes_from_the_crystal's_percent": [-0.9, 0.2, -0.1, 0.0, -0.1, 0.2, -0.9], "each_face's_anions_and_any_foreign_ones_inside": {"top": ["1 O on 5 cations at 2.07 Å, -1.67 e"], "bottom": ["1 O on 5 cations at 2.07 Å, -1.67 e"]}, "cell_A": [[2.901, 0.0, 0.0], [0.0, 2.901, 0.0], [0.0, 0.0, 28.9]], "fractional_positions": {"O": "0.5051 0.4903 0.7574; 0.0049 0.9906 0.6831; 0.5043 0.4912 0.6099; 0.0034 0.9921 0.5366; 0.5023 0.4932 0.4634; 0.0013 0.9942 0.3901; 0.5005 0.4949 0.3169; 0.0001 0.9953 0.2426", "Mg": "0.0052 0.9902 0.7559; 0.5050 0.4905 0.6833; 0.0044 0.9911 0.6099; 0.5035 0.4921 0.5367; 0.0024 0.9932 0.4633; 0.5013 0.4943 0.3901; 0.0005 0.9950 0.3167; 0.5001 0.4954 0.2441"}}, "run_times": ["a crystal's r²SCAN+rVV10 relaxation in VASP, with steps from PET-MAD, 2 runs (2 atoms): 89 to 102 s each on 8 vCPUs (AMD EPYC).", "a search of the faces with the learned potential PET-MAD, 2 runs (16 atoms): 75 to 83 s each on 16 vCPUs (AMD EPYC).", "a film's r²SCAN+rVV10 relaxation in VASP, with steps from PET-MAD (16 atoms): 401 s on 16 vCPUs (AMD EPYC).", "a film's single points in VASP, in r²SCAN+rVV10, r²SCAN, PBEsol and the LDA, with Bader's charges by critic2 (16 atoms): 190 s on 16 vCPUs (AMD EPYC).", "a film's one-shot HSE06 single point in VASP, after one in r²SCAN+rVV10 (16 atoms): 148 s on 16 vCPUs (AMD EPYC).", "a film's HSE06 single point in VASP, after one in r²SCAN+rVV10 (16 atoms): 625 s on 32 vCPUs (AMD EPYC).", "a crystal's single points in VASP, in r²SCAN+rVV10, r²SCAN, PBEsol and the LDA, with Bader's charges by critic2, 3 runs (2 atoms): 55 to 153 s each on 8 vCPUs (AMD EPYC, Intel Xeon).", "a crystal's one-shot HSE06 single point in VASP, after one in r²SCAN+rVV10, 3 runs (2 atoms): 62 to 86 s each on 8 vCPUs (AMD EPYC).", "a crystal's HSE06 single point in VASP, after one in r²SCAN+rVV10, 3 runs (2 atoms): 338 to 366 s each on 16 vCPUs (AMD EPYC)."]}